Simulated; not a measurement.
{"formula": "Ge0.625V0.375S", "space_group": "Pnma", "property": "random alloy", "of": {"alloy": "Ge1-xVxS", "x": 0.375}, "method": {"name": "r²SCAN+rVV10 on a special quasirandom cell of 64 atoms, at 0 K and without the entropy of mixing; the gap is HSE06's without spin–orbit coupling, from that cell's highest filled level to its lowest empty one", "program": "The DFT code, and icet 4.0 for the arrangement", "known_error": "In our tests on 44 magnetic insulators of 3d metals, HSE06 missed the measured gap, mostly an edge of absorption, by 0.7 eV on average, and was usually too wide."}, "notes": ["The gap is that of one small arrangement, whose outermost levels may lie on a few atoms, so it can differ in a larger cell.", "The cell's spins were started in the antiferromagnetic order that was found for VS. No other start was tried, so a lower state may exist, and a real alloy's spins may be disordered. The mixing energy is taken from each end member's own lowest state, which for GeS has no moments.", "Without a U, r²SCAN's gap in a compound with moments on an open d shell can be several times too narrow, or missing.", "r²SCAN+rVV10 can choose the wrong magnetic order for an end member, or give one to a crystal that really has none.", "The distances are means over each shared site's 6 nearest atoms.", "The formation energy is relative to bcc V, diamond Ge and orthorhombic S₈."], "caution": "Some of these results are doubtful; see the notes after them.", "values": {"band_gap_eV": 1.05, "mixing_energy_meV_per_atom": 109.2, "interaction_parameter_eV_per_shared_site": 0.932, "formation_energy_eV_per_atom": -0.525, "net_spin_moment_μB_per_atom": 0.0, "mean_sizes_of_spin_moments_in_atomic_spheres_μB": {"V": 2.4}, "density_g_per_cm3": 4.32, "volume_Å3_per_atom": 18.57, "volume_above_vegards_law_percent": -2.3, "mean_nearest_neighbour_distances_Å": {"Ge–S": 2.7, "V–S": 2.58}}, "structure": {"cell": {"a": 10.569, "b": 3.793, "c": 3.706}, "sites": [[{"Ge": 0.625, "V": 0.375}, "4c", 0.1242, 0.25, 0.2508], ["S", "4c", 0.3749, 0.25, 1.2401]], "relaxed_in": "r²SCAN+rVV10", "starting_structure": "one between the relaxed GeS and VS, both begun in the structure of GeS, which is a measured one from the Crystallography Open Database"}, "ground_state": {"method": "r²SCAN+rVV10", "program": "dft", "energy_above_hull_meV_per_atom": 203}, "notes_on_the_results": {"notes": ["VS relaxes far from this structure, into space group Pmmn, and the mixing energy and Vegard's law are taken from that form.", "By a learned potential, VS would distort in this structure and gain 136 meV per atom. Its energy and volume leave that out, while the alloy's cell was free to distort, so the mixing energy may be too low, and the departure from Vegard's law may be the distortion's.", "Among measured and predicted phases the hull is of V3S4 (C2/m), GeS2 (I-42d) and Ge, and lies 94 meV per atom below those end members.", "The search for the arrangement kept half of the V atoms on the sites of each direction of spin, as a random alloy has them on average. The cell is partly ordered, since its pairs' correlations miss a random alloy's by up to 0.56, so its mixing energy may differ from a random alloy's.", "The structure is the supercell's average, in GeS's symmetry, and the atoms lie up to 0.29 Å from its sites. A learned potential took the relaxation's first steps, and DFT finished it."]}, "run_times": {"this_property": ["r²SCAN+rVV10 single point (8 atoms, 60 k-points, spin-polarised): 9 s on 4 vCPUs (Intel Xeon 6975P-C).", "r²SCAN+rVV10 single point (64 atoms, 36 k-points, spin-polarised): 4.9 min on 16 vCPUs (Intel Xeon).", "r²SCAN+rVV10 relaxation, 2 runs (8 atoms): 16 s (60 k-points, 9 steps) and 24 s (240 k-points, 7 steps) on 4 vCPUs (Intel Xeon 6975P-C).", "r²SCAN+rVV10 relaxation (64 atoms, 18 k-points, spin-polarised, 7 steps): 3.4 min on 16 vCPUs (Intel Xeon).", "r²SCAN+rVV10 single point with band energies, 2 runs (8 atoms, 60 k-points): 5 s (bands at 14 k-points) and 10 s (bands at 100 k-points) on 4 vCPUs (Intel Xeon 6975P-C).", "r²SCAN+rVV10 single point with band energies, 2 runs (64 atoms, 36 k-points, spin-polarised): 5.2 min (bands at 77 k-points) and 5.5 min (bands at 7 k-points) on 16 vCPUs (Intel Xeon).", "The learned potential PET-OMat, first guess at the structure, which DFT may not use (8 atoms): 12 s on 4 vCPUs (AMD EPYC).", "r²SCAN+rVV10 single point, 30 runs (8 atoms): from 6 s (240 k-points, light settings) to 20 s (120 k-points, spin-polarised, light settings) on 4 vCPUs (AMD EPYC), summing to 6.5 min.", "r²SCAN+rVV10 single point, 38 runs (spin-polarised): from 6 s (8 atoms, 240 k-points, light settings) to 12 s (16 atoms, 135 k-points, light settings) on 16 vCPUs, summing to 5.3 min.", "r²SCAN+rVV10 relaxation, 31 runs (spin-polarised): from 7 s (8 atoms, 120 k-points, 2 steps) to 30 s (8 atoms, 672 k-points, 5 steps) on 16 vCPUs (AMD EPYC), summing to 7.9 min.", "r²SCAN+rVV10 single point with band energies, 3 runs (8 atoms, 320 k-points, spin-polarised): from 6 s (bands at 10 k-points) to 11 s (bands at 193 k-points) on 16 vCPUs (AMD EPYC), summing to 24 s.", "The learned potential PET-OMat, relaxations of the shaken end members, with the choice of their supercell (64 atoms): 2.2 min on 4 vCPUs (AMD EPYC).", "icet and the learned potential PET-OMat, search for a special quasirandom structure, and its relaxation to start DFT from, 2 runs (64 atoms): 2.1 to 3.0 min each on 4 vCPUs (AMD EPYC).", "r²SCAN+rVV10 relaxation, unconverged, 2 runs (64 atoms, 18 k-points, spin-polarised, 6 steps): 5.1 to 13 min each on 16 vCPUs (Intel Xeon).", "HSE06 single point with band energies (64 atoms, 6 k-points, bands at 3 k-points, spin-polarised): 4.1 min on 32 vCPUs (Intel Xeon).", "PBEsol+U single point (64 atoms, 4 k-points, spin-polarised): 2.2 min on 4 vCPUs (Intel Xeon).", "HSE06 single point (64 atoms, 6 k-points, spin-polarised): 55 min on 32 vCPUs (Intel Xeon).", "Together these used 46 vCPU-hours.", "Its runs, timed or not, include those on its pure end members."]}}